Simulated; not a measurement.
{"formula": "GdPS4", "space_group": "I4_1/acd", "property": "electric field gradients and quadrupole couplings", "method": {"name": "r²SCAN", "program": "dft", "known_error": "In our tests on 74 crystals, none a known magnet or with a U, 83 quadrupole couplings lay typically 10% from the measured ones, but small ones can be far off, and in four salts with nearly degenerate d orbitals Fe's Mössbauer splittings were mostly 1.6 to 3 times too large."}, "notes": ["The gradients are for atoms at rest. Vzz is the tensor's principal value of largest size. A coupling is the size of eQVzz/h, for the isotope's tabulated quadrupole moment Q (Stone, IAEA, INDC(NDS)-0833, 2021). A site's number counts its element's sites in the structure's order.", "Spin–orbit coupling is left out, which can move the gradients at and beside Gd. In our tests it moved some heavy elements' by next to nothing, and Bi's in Bi₂Se₃ by over half.", "The gradient at Gd1 and Gd2 is less sure than the known error says: in our tests on three metals, Gd's was 0.4 to 1.6 times the measured one.", "The gradients are those of the magnetic state, whose order, uneven filling of the orbitals or slight distortion can give a site a gradient or an asymmetry that the structure's symmetry forbids. Where it makes a site's atoms differ, the largest is given. An NQR line leaves out the hyperfine field of that order, which would split it.", "The remaining notes are on the crystal's structure and ground state.", "The gap in r²SCAN is typically 20 to 30% too narrow, by our tests.", "r²SCAN can choose the wrong magnetic order, or give one to a crystal that really has none."], "caution": "Some of these results are doubtful; see the notes after them.", "values": {"sites": {"Gd1": {"Vzz_1e21_V_per_m2": 4.11, "asymmetry": 0.0, "isotope": "155Gd", "quadrupole_coupling_size_MHz": 126, "highest_NQR_line_MHz": 63.1}, "Gd2": {"Vzz_1e21_V_per_m2": 4.02, "asymmetry": 0.36, "isotope": "155Gd", "quadrupole_coupling_size_MHz": 123, "highest_NQR_line_MHz": 63.0}, "P": {"Vzz_1e21_V_per_m2": 0.37, "asymmetry": 0.83}, "S1": {"Vzz_1e21_V_per_m2": 16.3, "asymmetry": 0.32, "Vzz_axis": "towards a neighbouring P", "isotope": "33S", "quadrupole_coupling_size_MHz": 27.3, "highest_NQR_line_MHz": 13.9}, "S2": {"Vzz_1e21_V_per_m2": 17.2, "asymmetry": 0.13, "Vzz_axis": "at right angles to c (towards a neighbouring P)", "isotope": "33S", "quadrupole_coupling_size_MHz": 28.9, "highest_NQR_line_MHz": 14.5}}}, "structure": {"origin_choice": 2, "cell": {"a": 10.809, "c": 19.174}, "sites": [["Gd", "8a", 0, 0.25, 0.375], ["Gd", "8b", 0, 0.25, 0.125], ["P", "16e", 0.0375, 0, 0.25], ["S", "32g", 0.0664, 0.0035, 0.8385], ["S", "32g", 0.0896, 0.1133, 0.0029]], "relaxed_in": "r²SCAN", "starting_structure": "a measured one from the Crystallography Open Database"}, "ground_state": {"method": "r²SCAN", "program": "dft", "energy_above_hull_meV_per_atom": 0, "magnetic_order": "antiferromagnetic", "kind_of_order_is_decided_in_this_method": false}, "notes_on_the_results": {"notes": ["By Löwdin's projections, S1's p orbital along the axis of Vzz holds 1.20 electrons, and the two across it 1.69 each on average; S2's p orbital along the axis of Vzz holds 1.19 electrons, and the two across it 1.69 each on average. These counts move charge from anions to cations, so they compare only between sites with like neighbours, and to about 0.03 electron. In our tests such counts followed large changes of a gradient, but not always those of about 10%.", "Where the asymmetry is near 1, Vzz's sign and axis say little.", "The remaining notes are on the crystal's structure and ground state.", "Learned potentials relaxed some other structures of this formula and put them higher, and DFT didn't calculate them, so one may still be lower.", "The magnetic order is undecided, since the lowest states are too close to rank with confidence.", "The gap depends on the order: in r²SCAN and on the same k-points, another state, with a net moment of 1.8 μB per formula unit, has a gap that is 0.06 eV narrower."]}, "run_times": {"this_property": ["r²SCAN single point with electric field gradients (48 atoms, 32 k-points, spin-polarised): 99 s on 16 vCPUs (AMD EPYC).", "r²SCAN single point (48 atoms, 32 k-points, spin-polarised): 2.2 min on 16 vCPUs (AMD EPYC).", "Together these used 62 vCPU-minutes."]}}